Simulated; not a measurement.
{"formula": "Ti3CSe", "space_group": "Cmcm", "property": "electric field gradients and quadrupole couplings", "method": {"name": "r²SCAN", "program": "dft", "known_error": "In our tests on 74 crystals, 83 quadrupole couplings of various elements lay typically 10% from the measured ones, and within 25% four times in five, though small ones can be far off."}, "notes": ["The gradients are for atoms at rest. Vzz is the tensor's principal value of largest size. A coupling is the size of eQVzz/h, for the isotope's tabulated quadrupole moment Q (Stone, IAEA, INDC(NDS)-0833, 2021). A site's number counts its element's sites in the structure's order."], "caution": "Some of these results are doubtful; see the notes after them.", "values": {"sites": {"Ti1": {"Vzz_1e21_V_per_m2": -9.92, "asymmetry": 0.42, "Vzz_axis": "along c", "isotope": "49Ti", "quadrupole_coupling_size_MHz": 59.2, "highest_NQR_line_MHz": 12.5}, "Ti2": {"Vzz_1e21_V_per_m2": 2.62, "asymmetry": 0.12, "Vzz_axis": "at 83° to its shortest bond (to C)", "isotope": "49Ti", "quadrupole_coupling_size_MHz": 15.7, "highest_NQR_line_MHz": 3.35}, "C": {"Vzz_1e21_V_per_m2": -0.58, "asymmetry": 0.06}, "Se": {"Vzz_1e21_V_per_m2": -7.76, "asymmetry": 0.73}}}, "structure": {"cell": {"a": 3.244, "b": 10.604, "c": 8.025}, "sites": [["Ti", "4c", 0, 0.0546, 0.25], ["Ti", "8f", 0, 0.3732, 0.0552], ["C", "4a", 0, 0, 0], ["Se", "4c", 0, 0.7418, 0.25]], "relaxed_in": "r²SCAN", "starting_structure": "a calculated one from the Alexandria database"}, "ground_state": {"method": "r²SCAN", "program": "dft", "energy_above_hull_meV_per_atom": 0, "magnetic_order": "none"}, "notes_on_the_results": {"notes": ["At C and Se, a coarser mesh of k-points may change the gradient by up to a quarter, or by 0.04 × 10²¹ V/m² where it is small."]}, "run_times": {"this_property": ["r²SCAN single point with electric field gradients, 2 runs (10 atoms): 16 s (1,280 k-points) and 29 s (2,880 k-points) on 16 vCPUs (AMD EPYC)."]}}